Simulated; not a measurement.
{"subject": "Diffusion of one Ti adatom at a close-packed step of Ag(100)", "series": ["Adatoms at a close-packed step of Ag(100), in which the adatom changes", "Ti adatoms at a close-packed step of metals' fcc (100) faces, in which the substrate's metal changes"], "substrate": "The cell has Ag₈₀ and one adatom, in 11.53 × 13.21 Å at 84°, and is 24.0 Å high. It was cut from the fcc crystal (a = 4.077 Å in r²SCAN+rVV10), with close-packed rows along x, and its lowest 40 atoms are held. The slab is the vicinal (9 1 1) face, whose straight steps have no kinks and lie only four or five rows apart. The clean slab was relaxed in each semilocal method, also from one random shake, which found nothing lower by over 0.02 eV. No other reconstruction was tried, whatever the real face does.", "method": {"r²SCAN+rVV10": "Plane-wave PAW in the DFT code, with a cutoff of 450 eV (the middle of a smooth one), 3 × 3 k-points centred on Γ, Gaussian smearing of 0.15 eV extrapolated to zero, and a dipole correction. Spin is collinear, with a free moment. Each site and saddle is converged to 0.03 eV/Å on DFT's own forces, and each saddle's DFT curvature along its path is negative or nearly zero, unless a doubt says otherwise. Forces had an SCF tolerance of 1e-6 eV an atom, which is looser than the default. Each energy had the default, and the program's search for lower electronic states.", "PBEsol": "Converged in the same way at its own lattice constant (-0.6%), with a cutoff of 420 eV. Its points began at r²SCAN+rVV10's, and it had no search of its own for other sites or paths.", "RPBE": "Converged in the same way at its own lattice constant (+3.3%), with a cutoff of 420 eV. Its points began at r²SCAN+rVV10's, and it had no search of its own for other sites or paths.", "search": "The learned potential PET-MAD-S v1.6.0 and then PET-OMat-S v1.0.0, corrected to this case's 34 r²SCAN+rVV10 points, proposed the structures. From 19 unlike places it found 4 sites and traced 6 paths between sites, and 1 exchange with one surface atom, of which DFT followed the lowest if it came within about 0.6 eV of the hops. Every energy here is DFT's, but which sites a saddle joins, and the stability of each point in other directions, rest on that corrected potential.", "left_out": "The energies have no zero-point or thermal part, and no spin–orbit coupling. The cell is neutral, and the surface has no defects but those named."}, "known_errors": ["Against 5 measured barriers along steps, r²SCAN+rVV10's median error is 35% (0.27 eV), and against 10 measured Ehrlich–Schwoebel barriers it is 0.15 eV (120% of their mean size), with 0.68 eV the worst. PBEsol's are 39% and 136%, and RPBE's 30% and 98%. Always guessing the median measured value would err by 18% and 0.05 eV (44%), so both miss our marks. It was noticed afterwards that one measured descent probably counts from a trap at the step's brink. Counted so, r²SCAN+rVV10's median error falls to 0.10 eV (85%), which still misses. Real steps have kinks, at which descent can be easier. On flat faces, mostly of metals, r²SCAN+rVV10's barriers have a median error of 26% against 87 measurements, which misses our mark of 20%.", "Against 26 measured adsorption energies of metal atoms, nearly all on metals, r²SCAN+rVV10's median error is 26% (0.53 eV; always guessing the measured median gives 15%), and it binds too strongly in 21. That misses our mark of 10%.", "A harder search from other starts, begun on another potential, was made for 7 random cases of this sort (1 slower one had not ended, and may do worse). It changed none of 27 barriers by over 0.03 eV, and 1 more had a value in only one of the searches. Rearranged structures are only met by chance, and it met one over 0.1 eV below the usual search's lowest in none of those cases.", "In 4 random cases at steps, one more layer with a finer k-mesh and more vacuum changed barriers by a mean of 0.02 eV (4% of their mean size) and at most 0.05 eV, and adsorption energies by a mean of 0.01 eV (1% or less of their mean size) and at most 0.01 eV. It changed one case's Ehrlich–Schwoebel barriers by more, from +0.09 to -0.06 eV by a hop, and from -0.07 to -0.16 by exchange. Wider terraces weren't tried. "], "meanings": "An adsorption energy is from the clean slab and the free atom, and is negative where the atom binds. The terrace's hop runs along the step, between the first and second rows behind the edge's own. A barrier for descending counts from the lowest site at the brink, or from the terrace's if the brink has none. An Ehrlich–Schwoebel barrier is the descent's saddle less that of the terrace's hop. In an exchange the adatom takes the place of an atom of the edge, and pushes it out to the step's foot. Exchange on the terrace and along the foot isn't covered, though on some (100) faces it is the terrace's easier move.", "doubts": ["Some of these results are doubtful; see the notes after them."], "energies_eV": {"barrier for hopping on the terrace": {"r²SCAN+rVV10": 0.532, "PBEsol": 0.669, "RPBE": 0.542}, "barrier for hopping along the step's foot": {"r²SCAN+rVV10": 0.311, "PBEsol": 0.398, "RPBE": 0.307}, "barrier for descending by a hop": {"r²SCAN+rVV10": 0.861, "PBEsol": 1.085, "RPBE": 0.822}, "Ehrlich–Schwoebel barrier, by a hop": {"r²SCAN+rVV10": 0.42, "PBEsol": 0.531, "RPBE": 0.349}, "barrier for descending by exchange": {"r²SCAN+rVV10": 0.325, "PBEsol": 0.29, "RPBE": 0.164}, "Ehrlich–Schwoebel barrier, by exchange": {"r²SCAN+rVV10": -0.116, "PBEsol": -0.264, "RPBE": -0.308}, "energy at the step's foot, from the terrace": {"r²SCAN+rVV10": -0.477, "PBEsol": -0.534, "RPBE": -0.4}, "adsorption energy at the step's foot": {"r²SCAN+rVV10": -3.258, "PBEsol": -3.938, "RPBE": -2.797}, "adsorption energy in the rearranged structure": {"r²SCAN+rVV10": -3.509}}, "agreement_between_methods": ["The barrier for hopping along the step's foot spans 0.091 eV among these 3 methods, or 27% of their mean size.", "The adsorption energy at the step's foot spans 1.141 eV among these 3 methods, or 34% of their mean size.", "Of descent by a hop and descent by exchange, descent by exchange is lower in r²SCAN+rVV10, PBEsol and RPBE.", "They agree on the sign of each energy that more than one of them gives."], "rates_per_second": {"about": "At 25, 100, 250 and 400 °C, for crossing one copy of that saddle from the site that its barrier counts from, by transition-state theory with no tunnelling or recrossing. Every method takes r²SCAN+rVV10's prefactors, which treat the adatom alone, on a held slab, as a quantum harmonic oscillator. The prefactors haven't been checked against measurements, and an error of 0.1 eV in a barrier changes a rate 49-fold at 25 °C and 5.6-fold at 400 °C.", "hopping on the terrace": {"prefactor": "4.4e12, 4.4e12, 4.4e12, 4.4e12 (from vibrations of 3.8, 3.9 and 4.7 THz at the site, and 3.2 and 4.9 THz across the saddle)", "r²SCAN+rVV10": "4.5e3, 2.9e5, 3.3e7, 4.5e8", "PBEsol": "2.2e1, 4.0e3, 1.6e6, 4.3e7", "RPBE": "3.0e3, 2.1e5, 2.6e7, 3.8e8", "fastest_over_slowest": "2.1e2, 71, 21, 11"}, "hopping along the step's foot": {"prefactor": "3.1e12, 3.1e12, 3.1e12, 3.1e12 (from vibrations of 3.1, 4.1 and 4.6 THz at the site, and 3.6 and 5.1 THz across the saddle)", "r²SCAN+rVV10": "1.7e7, 2.0e8, 3.1e9, 1.5e10", "PBEsol": "5.8e5, 1.3e7, 4.5e8, 3.2e9", "RPBE": "2.0e7, 2.2e8, 3.4e9, 1.6e10", "fastest_over_slowest": "35, 17, 7.5, 4.8"}, "descending by a hop": {"prefactor": "5.6e12, 5.5e12, 5.5e12, 5.5e12 (from vibrations of 3.8, 3.8 and 4.7 THz at the site, and 2.8 and 4.5 THz across the saddle)", "r²SCAN+rVV10": "1.6e-2, 1.3e1, 2.8e4, 2.0e6", "PBEsol": "2.6e-6, 1.2e-2, 1.9e2, 4.1e4", "RPBE": "7.1e-2, 4.4e1, 6.6e4, 3.8e6", "fastest_over_slowest": "2.8e4, 3.6e3, 3.4e2, 93"}, "descending by exchange": {"prefactor": "4.4e12, 4.4e12, 4.4e12, 4.4e12 (assumed to be that for hopping on the terrace, so these rates may be tenfold off or more)", "note": "The barrier is under 3 kT from 400 °C in RPBE. The motion is then no longer by separate hops, and the rate is only a scale.", "r²SCAN+rVV10": "1.4e7, 1.8e8, 3.2e9, 1.6e10", "PBEsol": "5.5e7, 5.3e8, 7.0e9, 2.9e10", "RPBE": "7.5e9, 2.7e10, 1.1e11, 2.6e11", "fastest_over_slowest": "5.3e2, 1.5e2, 36, 16"}}, "sites_and_saddles_in_r²SCAN+rVV10": {"terrace site": {"nearest_neighbours_A": "3 Ag at 2.73, 1 Ag at 2.74", "distance_beyond_the_edge's_row_A": -4.28, "height_over_the_edge's_row_A": 1.84, "most_displaced_atom_of_the_slab": "Ag, by 0.07 Å", "adatom's_Bader_charge_e": 0.95, "adatom's_Hirshfeld_moment_muB": 2.09, "cell's_moment_muB": 2.39, "change_in_the_work_function_eV": -0.38, "atoms_around_the_adatom_A": "Ti 0.00 0.00 0.00; Ag -1.49 -1.18 -1.96; Ag 1.49 -1.18 -1.96; Ag 1.49 1.72 -1.51; Ag -1.49 1.73 -1.51; Ag 0.00 0.60 -3.73"}, "saddle on the terrace": {"energy_over_the_terrace_site_eV": 0.532, "nearest_neighbours_A": "2 Ag at 2.66", "distance_beyond_the_edge's_row_A": -4.27, "height_over_the_edge's_row_A": 2.14, "most_displaced_atom_of_the_slab": "Ag, by 0.14 Å", "adatom's_Bader_charge_e": 0.74, "adatom's_Hirshfeld_moment_muB": 2.56, "cell's_moment_muB": 2.9, "change_in_the_work_function_eV": -0.49, "adatom's_rough_share_of_the_motion_along_the_path": 0.94, "atoms_around_the_adatom_A": "Ti 0.00 0.00 0.00; Ag 0.00 -1.16 -2.39; Ag 0.00 1.84 -1.93; Ag 2.83 1.70 -1.78; Ag -2.83 1.70 -1.78; Ag -2.84 -1.10 -2.21; Ag 2.83 -1.10 -2.21"}, "site at the brink": {"energy_over_the_terrace_site_eV": 0.091, "nearest_neighbours_A": "2 Ag at 2.72, 2 Ag at 2.75", "distance_beyond_the_edge's_row_A": -1.43, "height_over_the_edge's_row_A": 1.8, "most_displaced_atom_of_the_slab": "Ag, by 0.08 Å", "adatom's_Bader_charge_e": 0.95, "adatom's_Hirshfeld_moment_muB": 2.14, "cell's_moment_muB": 2.59, "change_in_the_work_function_eV": -0.43, "atoms_around_the_adatom_A": "Ti 0.00 0.00 0.00; Ag -1.50 -1.19 -1.93; Ag 1.50 -1.20 -1.93; Ag 1.47 1.74 -1.54; Ag -1.47 1.74 -1.54; Ag 0.00 0.62 -3.70"}, "saddle of the descent by a hop": {"energy_over_the_terrace_site_eV": 0.953, "nearest_neighbours_A": "2 Ag at 2.70", "distance_beyond_the_edge's_row_A": 0.7, "height_over_the_edge's_row_A": 2.09, "most_displaced_atom_of_the_slab": "Ag, by 0.07 Å", "adatom's_Bader_charge_e": 0.67, "adatom's_Hirshfeld_moment_muB": 2.77, "cell's_moment_muB": 3.21, "change_in_the_work_function_eV": -0.63, "adatom's_rough_share_of_the_motion_along_the_path": 0.96, "atoms_around_the_adatom_A": "Ti 0.00 0.00 0.00; Ag 1.49 -0.37 -2.22; Ag -1.49 -0.38 -2.22; Ag 0.00 1.48 -3.77; Ag 1.44 -3.19 -2.54; Ag -1.44 -3.19 -2.54"}, "saddle of the descent by exchange": {"energy_over_the_terrace_site_eV": 0.416, "nearest_neighbours_A": "1 Ag at 2.61, 1 Ag at 2.66, 1 Ag at 2.72, 1 Ag at 2.86", "distance_beyond_the_edge's_row_A": -1.08, "height_over_the_edge's_row_A": 1.26, "most_displaced_atom_of_the_slab": "Ag, by 1.20 Å, with its neighbours 1 Ti at 2.66, 1 Ag at 2.69, 1 Ag at 2.72, 1 Ag at 2.91 Å", "adatom's_Bader_charge_e": 1.05, "adatom's_Hirshfeld_moment_muB": 1.95, "cell's_moment_muB": 2.44, "change_in_the_work_function_eV": -0.25, "adatom's_rough_share_of_the_motion_along_the_path": 0.45, "atoms_around_the_adatom_A": "Ti 0.00 0.00 0.00; Ag -1.02 -1.86 -1.52; Ag -0.96 2.39 -0.67; Ag 2.08 1.39 -1.05; Ag 1.95 -1.54 -1.41; Ag 0.51 0.20 -3.12; Ag -2.28 0.19 -3.17; Ag -3.64 1.33 -1.05; Ag 0.60 3.08 -2.78"}, "site at the step's foot": {"energy_over_the_terrace_site_eV": -0.477, "nearest_neighbours_A": "2 Ag at 2.76, 1 Ag at 2.83, 1 Ag at 2.84, 1 Ag at 2.85", "distance_beyond_the_edge's_row_A": 2.87, "height_over_the_edge's_row_A": -0.04, "most_displaced_atom_of_the_slab": "Ag, by 0.08 Å", "adatom's_Bader_charge_e": 0.98, "adatom's_Hirshfeld_moment_muB": 2.14, "cell's_moment_muB": 2.6, "change_in_the_work_function_eV": -0.23, "atoms_around_the_adatom_A": "Ti 0.00 0.00 0.00; Ag -1.49 -1.03 -2.08; Ag 1.49 -1.03 -2.08; Ag 1.46 1.82 -1.61; Ag -1.46 1.82 -1.61; Ag 0.00 -2.83 -0.38; Ag 0.00 0.68 -3.87; Ag 2.86 -2.81 -0.38; Ag -2.87 -2.81 -0.38"}, "saddle along the step's foot": {"energy_over_the_terrace_site_eV": -0.166, "nearest_neighbours_A": "1 Ag at 2.62, 1 Ag at 2.77, 2 Ag at 2.95", "distance_beyond_the_edge's_row_A": 2.65, "height_over_the_edge's_row_A": 0.2, "most_displaced_atom_of_the_slab": "Ag, by 0.26 Å", "adatom's_Bader_charge_e": 0.96, "adatom's_Hirshfeld_moment_muB": 2.11, "cell's_moment_muB": 2.46, "change_in_the_work_function_eV": -0.27, "adatom's_rough_share_of_the_motion_along_the_path": 0.93, "atoms_around_the_adatom_A": "Ti 0.00 0.00 0.00; Ag 0.00 -0.83 -2.49; Ag 0.01 2.05 -1.86; Ag 1.41 -2.52 -0.58; Ag -1.41 -2.52 -0.58; Ag -2.86 -0.71 -2.18; Ag 2.86 -0.72 -2.19; Ag -2.84 2.08 -1.82; Ag 2.86 2.08 -1.82"}, "rearranged structure": {"energy_over_the_terrace_site_eV": -0.727, "nearest_neighbours_A": "2 Ag at 2.79, 1 Ag at 2.84, 4 Ag at 2.90, 1 Ag at 2.92", "distance_beyond_the_edge's_row_A": -0.05, "height_over_the_edge's_row_A": 0.01, "most_displaced_atom_of_the_slab": "Ag, by 2.88 Å, with its neighbours 1 Ag at 2.74, 1 Ag at 2.75, 1 Ag at 2.82, 1 Ag at 2.83, 1 Ti at 2.92 Å", "adatom's_Bader_charge_e": 1.13, "adatom's_Hirshfeld_moment_muB": 1.82, "cell's_moment_muB": 2.27, "change_in_the_work_function_eV": -0.05, "atoms_around_the_adatom_A": "Ti 0.00 0.00 0.00; Ag -1.44 -1.02 -2.16; Ag 1.45 -1.02 -2.16; Ag 0.00 -2.82 -0.40; Ag -2.89 0.08 0.01; Ag 1.48 1.85 -1.67; Ag 2.90 0.08 0.01; Ag -1.48 1.86 -1.66; Ag 0.00 2.90 0.40; Ag -2.86 -2.74 -0.38; Ag 0.00 0.75 -3.91; Ag 2.86 -2.74 -0.37"}}, "clean_surface": {"work_function_eV": {"r²SCAN+rVV10": 4.22, "PBEsol": 4.33, "RPBE": 3.98}}, "free_atom": {"moment_muB": {"r²SCAN+rVV10": 4.0, "PBEsol": 4.0, "RPBE": 3.7}, "note": "Each is that method's lowest state, while the real atom has 2 unpaired electrons (by ASE's table)."}, "notes_on_the_results": {"doubts": ["The search met a structure in which the atom has gone beneath the surface, or displaced or reacted with its atoms, and which is 0.25 eV lower in r²SCAN+rVV10. So any barriers are those of a metastable adatom. In r²SCAN+rVV10 that structure is the exchange's end."]}, "run_times": ["r²SCAN+rVV10 relaxation of a bulk metal in the DFT code (1 atoms): 8 s on 8 vCPUs (AMD EPYC).", "r²SCAN+rVV10 relaxation of a clean slab (80 atoms): 482 s on 16 vCPUs (AMD EPYC).", "search for sites and paths on the learned potential PET-MAD-S v1.6.0 (81 atoms): 354 s on 8 vCPUs (AMD EPYC).", "r²SCAN+rVV10 single points that steer the search in the DFT code, 9 runs (81 atoms): 18 to 51 s each on one H100.", "search for sites and paths on the learned potential PET-OMat-S v1.0.0, corrected to the DFT points so far, 3 runs (81 atoms): 147 to 283 s each on 8 vCPUs (AMD EPYC).", "r²SCAN+rVV10 points that settle a minimum, and its search for lower states, in the DFT code, 4 runs (81 atoms): 38 to 78 s each on one H100.", "r²SCAN+rVV10 points that settle a saddle, and its search for lower states, in the DFT code, 4 runs (81 atoms): 74 to 141 s each on one H100.", "r²SCAN+rVV10 single point of a clean slab, with the search for lower states, in the DFT code (80 atoms): 451 s on 16 vCPUs (AMD EPYC).", "r²SCAN+rVV10 states of a free atom in the DFT code (1 atoms): 146 s on 8 vCPUs (AMD EPYC).", "r²SCAN+rVV10 single points for the adatom's vibrations in the DFT code, 6 runs (81 atoms): 61 to 86 s each on one H100.", "PBEsol relaxation of a bulk metal in the DFT code (1 atoms): 8 s on 8 vCPUs (AMD EPYC).", "PBEsol relaxation of a clean slab, 2 runs (80 atoms): 33 to 220 s each on 16 vCPUs (AMD EPYC).", "PBEsol single point of a clean slab, with the search for lower states, in the DFT code (80 atoms): 230 s on 16 vCPUs (AMD EPYC).", "PBEsol states of a free atom in the DFT code (1 atoms): 24 s on 8 vCPUs (AMD EPYC).", "PBEsol points that settle a minimum, and its search for lower states, in the DFT code, 3 runs (81 atoms): 41 to 67 s each on one H100.", "PBEsol points that settle a saddle, and its search for lower states, in the DFT code, 4 runs (81 atoms): 39 to 87 s each on one H100.", "RPBE relaxation of a bulk metal in the DFT code (1 atoms): 8 s on 8 vCPUs (AMD EPYC).", "RPBE relaxation of a clean slab, 2 runs (80 atoms): 33 to 305 s each on 16 vCPUs (AMD EPYC).", "RPBE single point of a clean slab, with the search for lower states, in the DFT code (80 atoms): 247 s on 16 vCPUs (AMD EPYC).", "RPBE states of a free atom in the DFT code (1 atoms): 65 s on 8 vCPUs (AMD EPYC).", "RPBE points that settle a minimum, and its search for lower states, in the DFT code, 3 runs (81 atoms): 38 to 52 s each on one H100.", "RPBE points that settle a saddle, and its search for lower states, in the DFT code, 4 runs (81 atoms): 49 to 84 s each on one H100."]}